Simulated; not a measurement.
{"formula": "LiAl", "space_group": "Fd-3m", "property": "a structure, formation energy and energy above competing phases from up to four learned potentials", "method": {"name": "a look by learned potentials, starting from the crystal as relaxed in r²SCAN", "program": "UPET 0.3.1; MACE 0.3.16; ASE 3.30", "run_in": "the learned potential PET-MAD", "as_run": ["Learned potentials relaxed the crystal again, with its symmetry kept, so the structure and all values here come from their relaxations and not from DFT's. They give no moments and no gap. This is PET-MAD's structure."], "in_general": "Up to four learned potentials, and not DFT, relax the crystal, its elements and its likeliest competing phases: PET-MAD 1.6 and PET-OMATPES, which learned r²SCAN, and PET-OMat and MACE-MPA-0, which learned PBE. The first that suits it gives the values. None has dispersion or tells magnetic orders apart. For nine in ten dense, nonmagnetic crystals, volume was within 1% of r²SCAN's, and energy above competing phases within 25 meV per atom. ASE relaxes each structure, and our own scripts compare their energies. A gas is taken as a solid, with a fixed correction to r²SCAN's gas in the potentials that learned that functional."}, "notes": ["potential | learned from | space group | volume (Å³ per atom) | formation energy (eV per atom) | height above the lowest mixture (meV per atom)", "Fixed settings of the potentials' relaxations of a crystal and its competing phases, unless a run says otherwise: BFGS moves the atoms and the cell together, in steps of up to 0.15 Å, until the forces are under 0.003 eV/Å or ten energies in a row lie within 0.04 meV per atom. It stops after 300 steps, or fewer in a cell of over 20 atoms, and has then settled only if its energy moved by under 2 meV per atom in the last fifth of those steps."], "structure": {"origin_choice": 2, "cell": {"a": 6.343}, "sites": [["Li", "8a", 0.125, 0.125, 0.125], ["Al", "8b", 0.375, 0.375, 0.375]], "relaxed_in": "r²SCAN", "starting_structure": "a calculated one from the Materials Project"}, "values": {"volume_in_a_learned_potential_at_its_own_relaxed_structure_in_Å³_per_atom": 15.89, "formation_energy_in_a_learned_potential_at_its_own_relaxed_structures_in_eV_per_atom": -0.189, "energy_above_competing_phases_in_a_learned_potential_at_its_own_relaxed_structures_in_meV_per_atom": -16}, "notes_on_the_results": {"notes": ["Learned potentials relaxed the crystal again, with its symmetry kept, so the structure and all values here come from their relaxations and not from DFT's. They give no moments and no gap. This is PET-MAD's structure.", "Relaxed LiAl: space group Fd-3m, 4 atoms in the primitive cell, 15.89 Å³ per atom, 1.77 g/cm³", "{\"group\": \"Fd-3m\", \"origin\": 2, \"cell\": {\"a\": 6.336}, \"sites\": [[\"Li\", \"8a\", 0.125, 0.125, 0.125], [\"Al\", \"8b\", 0.375, 0.375, 0.375]]}", "Neighbours: Li has 4 Li at 2.74 Å and 10 Al (4 at 2.74 and 6 at 3.17 Å). Al has 10 Li (4 at 2.74 and 6 at 3.17 Å) and 4 Al at 2.74 Å.", "PET-MAD | r²SCAN | Fd-3m | 15.89 | −0.189 | −16", "PET-OMATPES | r²SCAN | Fd-3m | 15.74 | −0.216 | −25", "PET-OMat | PBE | Fd-3m | 15.92 | −0.188 | −16", "MACE-MPA-0 | PBE | Fd-3m | 15.95 | −0.178 | −14", "Each potential's energies are on its own scale. It relaxed the elements too, and the listed phases that were likeliest to compete: 12 compounds of other formulas. In PET-MAD the energy above these competing phases is −16 meV per atom, which is the height above the mixture.", "In PET-MAD and PET-OMATPES, the lowest mixture is 90% Li₅Al₄ (structure by analogy, space group P-3m1) and 10% elemental Al (space group Fm-3m), by atoms. In PET-OMat and MACE-MPA-0, it is 82% Li₅Al₄ (structure by analogy, space group P-3m1) and 18% LiAl₃ (from the Materials Project, space group Pm-3m), by atoms.", "Relaxing the crystal took 2 steps in PET-MAD, 2 steps in PET-OMATPES (from PET-MAD's result), 2 steps in PET-OMat and 0 steps in MACE-MPA-0."]}, "run_times": {"this_calculation": ["The learned potentials MACE-MPA-0, PET-MAD, PET-OMat and PET-OMATPES, relaxation in each, 17 runs: from 16 s (1 atom) to 45 s (16 atoms) on 4 vCPUs, summing to 8.6 min."]}}